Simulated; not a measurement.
{"formula": "CuMn2Te4", "space_group": "Fd-3m", "property": "electric field gradients and quadrupole couplings", "method": {"name": "r²SCAN+rVV10", "program": "dft", "known_error": "In our tests on 74 crystals, none a known magnet or with a U, 83 quadrupole couplings lay typically 10% from the measured ones, but small ones can be far off, and in four salts with nearly degenerate d orbitals Fe's Mössbauer splittings were mostly 1.6 to 3 times too large."}, "notes": ["The gradients are for atoms at rest. Vzz is the tensor's principal value of largest size. A coupling is the size of eQVzz/h, for the isotope's tabulated quadrupole moment Q (Stone, IAEA, INDC(NDS)-0833, 2021).", "Spin–orbit coupling is left out, which can move the gradients at and beside Te. In our tests it moved some heavy elements' by next to nothing, and Bi's in Bi₂Se₃ by over half.", "The gradients are those of the magnetic state, whose order, uneven filling of the orbitals or slight distortion can give a site a gradient or an asymmetry that the structure's symmetry forbids. Where it makes a site's atoms differ, the largest is given. An NQR line leaves out the hyperfine field of that order, which would split it.", "The remaining notes are on the crystal's structure and ground state.", "r²SCAN+rVV10 can give a metal moments that are too large, or that the real one lacks, and can choose the wrong order."], "caution": "Some of these results are doubtful; see the notes after them.", "structure": {"origin_choice": 2, "cell": {"a": 11.236}, "sites": [["Cu", "8a", 0.125, 0.125, 0.125], ["Mn", "16d", 0.5, 0.5, 0.5], ["Te", "32e", 0.2552, 0.2552, 0.2552]], "relaxed_in": "r²SCAN+rVV10", "starting_structure": "a calculated one, made by putting other elements into a structure from the Materials Project or the Crystallography Open Database and relaxing it with the learned potential PET-OMat"}, "values": {"sites": {"Cu": {"Vzz_1e21_V_per_m2": 0.0}, "Mn": {"Vzz_1e21_V_per_m2": 0.3, "asymmetry": 0.0, "Vzz_axis": "along ⟨111⟩", "isotope": "55Mn", "quadrupole_coupling_size_MHz": 2.36, "highest_NQR_line_MHz": 0.709}, "Te": {"Vzz_1e21_V_per_m2": null}}}, "ground_state": {"method": "r²SCAN+rVV10", "program": "dft", "energy_above_hull_meV_per_atom": 0, "magnetic_order": "ferromagnetic"}, "notes_on_the_results": {"notes": ["In 10²¹ V/m², Vzz comes out as +0.69 (asymmetry 0.00) at Te. That isn't given as a value, since it changes much with the k-points.", "Among the atoms of Mn, Vzz lies along 4 different directions.", "By Löwdin's projections, Mn's d orbitals hold 5.46 electrons, and dxy + dx²−y² − (dxz + dyz)/2 − dz² is +0.01, with z along the axis of Vzz. These counts move charge from anions to cations, so they compare only between sites with like neighbours, and to about 0.03 electron. A positive imbalance makes Vzz more positive, but uneven p orbitals, which aren't counted, often outweigh it."]}, "run_times": {"this_property": ["r²SCAN+rVV10 single point with electric field gradients, 2 runs (14 atoms, spin-polarised): 34 s (7×7×7 k-mesh) and 39 s (8×8×8 k-mesh) on 16 vCPUs (AMD EPYC).", "r²SCAN+rVV10 single point (14 atoms, 7×7×7 k-mesh, spin-polarised): 42 s on 16 vCPUs (AMD EPYC).", "Together these used 31 vCPU-minutes."]}}